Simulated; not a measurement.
{"formula": "MgAl2Cl8", "space_group": "C2/c", "property": "lattice thermal conductivity", "of": {"temperature_K": 600}, "method": {"name": "the phonons' Boltzmann equation with three-phonon, four-phonon and isotope scattering, and wave-like tunnelling between branches, on forces from r²SCAN+rVV10", "program": "The DFT code, phono3py 4.13 and FourPhonon 1.3, with our own scripts for the force constants", "known_error": "In our tests near 300 K, some in PBEsol, crystals that were too anharmonic for this method or had imaginary modes came out at 0.3 to 4 times the measured value."}, "notes": ["The crystal is taken as perfectly ordered, and any mixing of its elements on one kind of site, as in a solid solution, would usually lower the conductivity, and greatly if their masses differ widely.", "An element's sites are numbered in the order in which the structure lists them.", "Wavevectors q are in the reciprocal axes of the conventional cell.", "The remaining notes are on the crystal's structure and ground state.", "The gap of a halide in r²SCAN+rVV10 is typically 25 to 35% too narrow, by our tests."], "caution": "Some of these results are doubtful; see the notes after them.", "structure": {"cell": {"a": 16.918, "b": 7.57, "c": 11.626, "beta": 131.61}, "sites": [["Mg", "4e", 0, 0.012, 0.25], ["Al", "8f", 0.0896, 0.2556, 0.0349], ["Cl", "8f", 0.07, 0.2275, 0.6858], ["Cl", "8f", 0.0897, 0.2496, 0.2219], ["Cl", "8f", 0.1598, 0.0185, 0.0291], ["Cl", "8f", 0.1631, 0.4882, 0.0504]], "relaxed_in": "r²SCAN+rVV10", "starting_structure": "a calculated one from the Materials Project"}, "values": {"conductivity_W_per_m_K": null}, "ground_state": {"method": "r²SCAN+rVV10", "program": "dft", "energy_above_hull_meV_per_atom": 20, "magnetic_order": "none"}, "notes_on_the_results": {"notes": ["The conductivity isn't settled, since at 600 K the calculated widths of its phonons are on average 9.5% of their frequencies, and we trust this perturbation theory only up to 8%. Without four-phonon scattering, whose calculated rates are unsure once they are so high, the mean width would be 5.3%. The fitted force constants give no imaginary phonon.", "Much of the heat would pass by tunnelling between modes, which this method overestimates in a crystal of weakly bound layers, chains or molecules. The solution itself came to 0.48 W/(m K), as a mean over directions. That and the figures below may be far off, and count as no values. In our tests, crystals that were too anharmonic mostly came out at 0.4 to 0.9 times their measured conductivities, but CuI at 4 times. The force constants were fitted to the forces in 70 randomly displaced supercells, with Born charges found by perturbation theory with r²SCAN.", "By direction, the solution came to 0.50 W/(m K) along a, 0.35 along b and 0.82 along c, and its principal values are 0.26, 0.35 and 0.82. The lowest lies along the normal to b and c. The lowest isn't settled, since much of it is tunnelling between modes, which this method overestimates across weakly bound layers or chains. The middle principal value, 0.35, may be too high, since 61% of it is tunnelling between modes, which this method overestimates across weakly bound chains or molecules.", "The heat capacity is 1.58 MJ/(m³ K). In displacements as large as classical thermal motion's, the cubic forces are 28% of the harmonic ones. The strongest bonds set that figure, which says little of a loosely held atom. Over all the modes, most of which carry little heat, the phonons' widths are on average 9.5% of their frequencies, and would be 5.3% without four-phonon scattering. Four-phonon collisions make 31% of the scattering of those that carry the heat.", "Half of the heat is carried by phonons below 31 cm⁻¹, and nine tenths below 168, in a spectrum that reaches 576 and whose widest gap runs from 349 to 440. Half is carried by free paths of over 3.3 nm, in modes that hold 1.0% of the heat capacity. Half is carried by phonons that are faster than 1.8 km/s, and half by those that live longer than 1.9 ps. These medians follow whichever modes still carry the heat, so more scattering can raise them.", "By frequency, in steps of 50 cm⁻¹ from zero, the shares of the heat are 71, 12, 4, 4, 1, 1, 0, 0, 0 and 4%, with 2% above 500. By branch, counted from the lowest at each wavevector, the first 6 carry 19, 21, 27, 3, 6 and 1%, and the other 60 together 22%.", "These are the 8 modes with the largest shares of the heat on this mesh of 270 wavevectors, each with its number of equivalent wavevectors, its frequency, speed and lifetime, and their joint share: branch 3 at q = (1/3, 0, −1/5), ×2, 28 cm⁻¹, 4.2 km/s, 4.8 ps, 3.9%; branch 3 at q = (0, 0, 1/5), ×2, 27 cm⁻¹, 3.7 km/s, 5.1 ps, 3.6%; branch 3 at q = (0, 1/9, 1/5), ×4, 30 cm⁻¹, 3.5 km/s, 3.2 ps, 3.1%; branch 3 at q = (1/3, 1/9, −1/5), ×4, 31 cm⁻¹, 3.8 km/s, 2.7 ps, 2.9%; branch 2 at q = (0, 1/9, 0), ×2, 11 cm⁻¹, 2.2 km/s, 15 ps, 2.1%; branch 3 at q = (0, 1/9, 0), ×2, 12 cm⁻¹, 2.3 km/s, 11 ps, 1.7%; branch 1 at q = (0, 1/9, 1/5), ×4, 16 cm⁻¹, 1.9 km/s, 5.5 ps, 1.7%; branch 1 at q = (1/3, 1/9, −1/5), ×4, 14 cm⁻¹, 1.9 km/s, 6.1 ps, 1.6%. The modes nearest Γ also stand for the longer waves that the mesh misses, so their shares, and those of the lowest frequencies, depend on the mesh. The four-phonon rates are sampled at random, so the lifetime and share of a mode that is scattered mostly that way can be far off.", "It would be 27% higher without four-phonon scattering, the same with one isotope of each element, and the same by relaxation times. Tunnelling between modes gives 52% of it, or 0.25 W/(m K), which is left out of the shares of the heat above. Our own correction for the longest sound waves, which phono3py's mesh samples poorly, gives 7% of the conductivity. In grains of 100 nm, whose walls scatter every phonon, it is 0.46 W/(m K), or 96% as much. That includes 0.25 W/(m K) of tunnelling, which was calculated again with the walls' scattering added to the modes' widths. Of the heat in those grains, tunnelling aside, half is carried below 32 cm⁻¹ and nine tenths below 180, and the lowest three branches carry 65%. Tunnelling isn't calculated again for the mean values without four-phonon scattering and with one isotope of each element, but is held at 0.25 W/(m K).", "By the fitted force constants, the lowest optical mode at Γ is 54 cm⁻¹, with 91% of its kinetic energy on Cl (38% on Cl4 and 33% on Cl3); and the lowest mode of the waves that double the cell, at the zone-boundary point q = (1, 0, 0), is 25 cm⁻¹, moving the atoms mostly along b, with 79% of its kinetic energy on Cl (22% on Cl3 and 21% on Cl4) and 15% on Al. Under 40 cm⁻¹ the fit can be off by tens of cm⁻¹, and can hide a weak instability. A mode can be low because its atoms are heavy, so these shares needn't show which atom is held most loosely.", "At 600 K its phonons are strongly damped. Heat then also shifts their frequencies, which is left out, and can change the value by a third or more.", "A separate calculation of its harmonic spectrum, by frozen waves, found no imaginary mode at its own wavevectors.", "The remaining notes are on the crystal's structure and ground state.", "Learned potentials relaxed some other structures of this formula and put them higher, and DFT didn't calculate them, so one may still be lower."]}, "run_times": {"this_property": ["Drawing of randomly displaced supercells: 2 s on 4 vCPUs (AMD EPYC).", "r²SCAN+rVV10 single point, 74 runs: from 7 s (110 atoms, 1 k-point) to 23 s (110 atoms, 4 k-points) on 16 vCPUs (AMD EPYC), summing to 16 min.", "r²SCAN DFPT permittivity and Born charges with their ground state (22 atoms, 18 k-points, further k-points of its own for the field's response): 18 s on 16 vCPUs (AMD EPYC).", "phono3py and FourPhonon, phonon Boltzmann transport with three-phonon scattering and randomly sampled four-phonon processes, after a fit of force constants to given forces (22 atoms, 270 three-phonon q-points): 11 min on 16 vCPUs (AMD EPYC).", "Together these used 7.3 vCPU-hours."]}}